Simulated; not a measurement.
{"title": "On fluorinated monoclinic ZrO₂(-111), with 18.0 F per nm², one Zr atom takes 4 NMe₂ in exchange for the surface's halide", "sort": "ligand exchange", "process": "A model of a step in thermal atomic layer etching. Materials and reagents are varied systematically, so this pair needn't be a known or workable etch.", "surface": "fluorinated monoclinic ZrO₂(-111), with 18.0 F per nm². The reacting atom is one of the top Zr atoms, chosen for its bonds to F. As prepared it has 5 F and 3 O as neighbours, of which 1 F is terminal. But the starting surface here is a rebuilt form that a search found, 0.85 eV below the prepared one in r²SCAN+rVV10, in which the Zr atom has already come out onto the surface, 6.4 Å from its site, and has 6 F as neighbours. An O and an F have also traded sites 8 Å from that atom, which gives 0.2 eV of that gain.", "notation": "Each energy is that of its equation's right side less the left, so it's negative where energy is released. What isn't in square brackets is a gas. NMe₂ is dimethylamide.", "series": [{"series": "On fluorides and fluorinated surfaces, a metal atom takes 4 NMe₂ in exchange for the surface's halide", "what_changes": "the surface", "here": "fluorinated monoclinic ZrO₂(-111), with 18.0 F per nm²"}, {"series": "On fluorinated monoclinic ZrO₂(-111), with 18.0 F per nm², one Zr atom takes 4 of an anionic ligand in exchange for the surface's halide", "what_changes": "the ligand", "here": "NMe₂"}, {"series": "On fluorinated monoclinic ZrO₂(-111), with 18.0 F per nm², one Zr atom takes one NMe₂ after another", "what_changes": "their number", "here": 4}, {"series": "On fluorides and fluorinated surfaces, a metal atom takes as many NMe₂ as its valence", "what_changes": "the surface", "here": "fluorinated monoclinic ZrO₂(-111), with 18.0 F per nm²"}], "method": {"slab": "The slab was cut from the bulk crystal, with 3 trilayers, of which the lowest is held. Some of the top layer's O were each exchanged for two F, at places that were sought with the learned potential PET-MAD and ranked in r²SCAN+rVV10. That layer is an oxyfluoride, with about a quarter of the F below the surface. Its back has the same ending, which is held too. For this record DFT relaxed all but the 48 held atoms of the slab's 132 (Zr₃₆O₄₈F₄₈), in a periodic cell of 11.97 by 12.18 Å at 114° (1.33 nm²) that is 30 Å high.", "dft": "Plane-wave PAW DFT in our DFT code, with a cutoff of 570 eV (around which the plane waves fade out), the Γ point alone, Gaussian smearing of 0.02 eV and a dipole correction. Each gas is one molecule in a box, at the same cutoff. Structures were converged on r²SCAN+rVV10's own forces, to 0.03 eV/Å unless a doubt says otherwise, by our optimiser, in which a learned potential only chooses the next point. Each energy is then a single point with a search for lower electronic states, magnetic ones included. The values in HSE06-D3(BJ), rev-vdW-DF2, RPBE and ωB97M-V are such single points on r²SCAN+rVV10's structures, and not those methods' own minima or saddles. RPBE has no dispersion term, so can put a state that dispersion binds, as it does a large adsorbed molecule, far too high.", "search": "Each changed surface was searched with the potential PET-MAD-S 1.6, learned from r²SCAN without spin, with D3(BJ) added, in 432 to 768 relaxations from random starts, short hot dynamics, ligands placed anew and hops of anions. Only forms in which every ligand is whole and bonded to the reacting atom, and no other metal atom has moved by over 1.6 Å, were counted. Those counts include a deeper search, from new starts and with more moves of anions, for the starting surface, the surface with 3 NMe₂ on its Zr atom and 3 F fewer, the surface with 4 NMe₂ on its Zr atom and 4 F fewer and the surface without its Zr atom and 4 F. The prepared surface stays the start unless DFT puts another form over 0.1 eV lower. For the surface with 3 NMe₂ on its Zr atom and 3 F fewer, DFT also relaxed a form that was found from another start, or on the matching slab of Hf. For the surface with 4 NMe₂ on its Zr atom and 4 F fewer, DFT also relaxed a form that was found from another start, or on the matching slab of Hf. A further search began from a form of the state before that DFT had relaxed. The vacancy was also searched without the limit on moves, which found nothing over 0.1 eV below the given form. More starts were then made from these states' forms and their relatives' (with other ligands, or more or fewer, on this slab or a like one), and most were first relaxed and ranked with a second learned potential. Such a start led DFT to the given form of [the starting surface], [the surface with 3 NMe₂ on its Zr atom and 3 F fewer] and [the surface without its Zr atom and 4 F]. This record's counts and times leave out that ranking, and the starts that weren't kept. Molecules' shapes and spins were searched with the learned potential OrbMol-v2. DFT relaxed the lowest one or few of each, and its own lowest is given. A lower form may exist."}, "known_errors": ["This sort missed our check against the temperatures at which chlorosilanes and TiCl₄ begin to etch fluoride powders, which tests only an order. Over 17 cases, the energy of an atom's whole removal from one flat face in r²SCAN+rVV10 put 28 of 38 like pairs (74%) in the measured order, where the mark was 75% and chance gives 50%. Those cases rest on seven slabs, and no other ligand or sort of surface was tested.", "A search with twice the effort and another seed led DFT to a form of one of the changed surfaces over 0.1 eV lower in 11 of 46 repeated cases (by up to 1.33 eV). Those repeats were made without any deeper search. On halides, slabs with 1.5 to 2.1 times the atoms changed 12 cases' energies by 0.076 eV on average (2.1% of their mean size), and by at most 0.22. VASP, on the same structures and where it found the same total moments, changed 26 cases' energies by 0.035 eV on average (1.3% of their mean size), and by at most 0.18. A finer k-mesh changed 24 cases' energies by 0.007 eV on average (0.2% of their mean size), and by at most 0.08.", "With two or more ligands on the atom, one search alone can miss a far lower form. ", "Molecules and crystals passed our check of the changes between like cases, against measured or tabulated enthalpies, which include the vibrations that these energies lack. r²SCAN+rVV10's mean errors, with their shares of the enthalpies' mean size, were 0.17 eV (5%) for 19 sublimations of halides, 0.10 eV (9%) for 13 gaseous dimers and adducts, 0.31 eV (33%) for 9 gas reactions that each exchange two to four F for Cl (half of it from InF₃ alone) and 0.33 eV (35%) for 4 reactions that form gaseous acetylacetonates. In the first two groups its values mostly lie above the enthalpies. On r²SCAN+rVV10's structures the four shares were 4, 8, 50 and 52% in HSE06-D3(BJ); 11, 10, 39 and 46% in rev-vdW-DF2; 43, 42, 41 and 53% in RPBE; 4, 5, 35 and 24% in ωB97M-V.", "Energies are electronic ones, extrapolated to no smearing, with no zero-point, thermal or entropy terms and no spin–orbit coupling. They hold for this slab and coverage, and the slab's size wasn't varied for this case.", "These are differences between minima. No barrier was calculated, nor any decomposition of the ligands, and each gas is the one written molecule, though some would condense or form larger ones."], "doubts": ["Some of these results are doubtful; see the notes after them."], "values": [{"quantity": "energy to take up the last ligand from its acid", "definition": "[the surface with 3 NMe₂ on its Zr atom and 3 F fewer] + HNMe₂ → [the surface with 4 NMe₂ on its Zr atom and 4 F fewer] + HF", "eV": {"r²SCAN+rVV10": 1.31, "HSE06-D3(BJ)": 1.23, "rev-vdW-DF2": 1.27, "ωB97M-V": 1.27}}, {"quantity": "energy for the atom to leave with its ligands", "definition": "[the surface with 4 NMe₂ on its Zr atom and 4 F fewer] → [the surface without its Zr atom and 4 F] + Zr(NMe₂)₄", "eV": {"r²SCAN+rVV10": 3.43, "HSE06-D3(BJ)": 3.26, "rev-vdW-DF2": 2.61, "RPBE": -1.14, "ωB97M-V": 3.66}, "agreement": "The 4 methods with dispersion agree on the sign, and span 1.05 eV, or 31% of r²SCAN+rVV10's value. RPBE, without dispersion, has the opposite sign to r²SCAN+rVV10."}, {"quantity": "energy for the atom to leave as its plain halide", "definition": "[the starting surface] → [the surface without its Zr atom and 4 F] + ZrF₄", "eV": {"r²SCAN+rVV10": 2.66, "HSE06-D3(BJ)": 2.46, "rev-vdW-DF2": 2.09, "RPBE": 0.89, "ωB97M-V": 2.71}, "agreement": "The 4 methods with dispersion agree on the sign, and span 0.62 eV, or 23% of r²SCAN+rVV10's value. RPBE, without dispersion, has the same sign as r²SCAN+rVV10."}, {"quantity": "energy of the whole removal from this site", "definition": "[the starting surface] + 4 HNMe₂ → [the surface without its Zr atom and 4 F] + Zr(NMe₂)₄ + 4 HF", "eV": {"r²SCAN+rVV10": 7.57, "HSE06-D3(BJ)": 7.09, "rev-vdW-DF2": 6.8, "RPBE": 6.22, "ωB97M-V": 7.63}, "agreement": "The 4 methods with dispersion agree on the sign, and span 0.83 eV, or 11% of r²SCAN+rVV10's value. RPBE, without dispersion, has the same sign as r²SCAN+rVV10."}, {"quantity": "energy to take up the last ligand from another reagent", "definition": "[the surface with 3 NMe₂ on its Zr atom and 3 F fewer] + Ga(NMe₂)₃ → [the surface with 4 NMe₂ on its Zr atom and 4 F fewer] + GaF(NMe₂)₂", "eV": {"r²SCAN+rVV10": 0.58, "HSE06-D3(BJ)": 0.55, "rev-vdW-DF2": 0.58, "ωB97M-V": 0.57}}, {"quantity": "energy of the whole removal from this site by that reagent", "definition": "[the starting surface] + 4 Ga(NMe₂)₃ → [the surface without its Zr atom and 4 F] + Zr(NMe₂)₄ + 4 GaF(NMe₂)₂", "eV": {"r²SCAN+rVV10": 4.63, "HSE06-D3(BJ)": 4.36, "rev-vdW-DF2": 4.03, "RPBE": 2.58, "ωB97M-V": 4.84}, "agreement": "The 4 methods with dispersion agree on the sign, and span 0.81 eV, or 17% of r²SCAN+rVV10's value. RPBE, without dispersion, has the same sign as r²SCAN+rVV10."}], "notes": ["With 3 NMe₂, 1 of the surface's own O has changed site. That state's energy includes this, on which the methods can differ much.", "With 3 NMe₂, the Zr atom has moved 6.3 Å from its place in the rebuilt surface.", "With 4 NMe₂, 1 of the surface's own O has changed site. That state's energy includes this, on which the methods can differ much.", "With 4 NMe₂, the Zr atom has moved 6.2 Å from its place in the rebuilt surface."], "states": {"about": "All of these are r²SCAN+rVV10's, unless a key names another method. An atom's number is its place in the cell, and a bonded neighbour is any atom within about 1.3 times the sum of the covalent radii. A slab's gap and edges are those of the whole thin slab at its k-points, surface states and underside included, so they aren't the material's own. Where a molecule has no bound empty level, its LUMO is a state of its box. The dipole is the whole cell's, and is positive where its positive end is on top. Numbers differ from state to state. Positions are those of the reacting atom, its ligands and their bonded neighbours, or of the atoms around a vacancy, with the vacuum along +z.", "each": [{"state": "the starting surface", "formula": "Zr₃₆O₄₈F₄₈", "other_starts_relaxed_by_dft_lie_higher_by_eV": [0.19, 0.33, 0.33, 0.37, 0.37, 0.43, 0.43, 0.85], "bonded_neighbours_Å": {"Zr112": "F128 1.89, F131 1.89, F95 1.90, F124 2.22, F130 2.22, F127 2.24"}, "bonds_that_tie_it_to_the_surface_Å": {"Zr112": [2.22, 2.22, 2.24]}, "bader_charges_e": {"Zr112": 2.82}, "gap_eV": {"r²SCAN+rVV10": 4.6, "HSE06-D3(BJ)": 5.74}, "band_edges_from_the_vacuum_eV": {"r²SCAN+rVV10": {"highest_filled": -9.79, "lowest_empty": -5.18}, "HSE06-D3(BJ)": {"highest_filled": -10.65, "lowest_empty": -4.91}}, "dipole_e_Å": -0.2, "positions_Å": "F95 0.27 -3.77 18.82; Zr112 -0.48 -2.16 18.16; F124 -1.20 -0.70 16.65; F127 0.88 -2.41 16.40; F128 -1.99 -1.82 19.26; F130 -1.85 -3.40 16.92; F131 0.73 -0.84 18.77"}, {"state": "the surface with 3 NMe₂ on its Zr atom and 3 F fewer", "formula": "Zr₃₆C₆H₁₈N₃O₄₈F₄₅", "other_starts_relaxed_by_dft_lie_higher_by_eV": [0.55, 0.66, 0.66, 0.75, 0.8, 0.96, 1.59, 1.93, 1.93, 2.05], "bonded_neighbours_Å": {"Zr111": "F129 1.91, F127 2.22, F124 2.42, N139 2.02, N130 2.28, N148 2.36"}, "bonds_that_tie_it_to_the_surface_Å": {"Zr111": [2.22, 2.42]}, "ligands'_bonds_to_metal_atoms_Å": ["NMe₂: N130–Zr111 2.28, N130–Zr113 2.27", "NMe₂: N139–Zr111 2.02", "NMe₂: N148–Zr106 2.25, N148–Zr111 2.36"], "rise_from_its_starting_place_Å": -0.45, "bader_charges_e": {"Zr111": 2.54, "N130": -1.27, "N139": -1.22, "N148": -1.26, "sum over the ligands": -1.39}, "gap_eV": {"r²SCAN+rVV10": 1.89, "HSE06-D3(BJ)": 2.74}, "dipole_e_Å": 0.72}, {"state": "the surface with 4 NMe₂ on its Zr atom and 4 F fewer", "formula": "Zr₃₆C₈H₂₄N₄O₄₈F₄₄", "other_starts_relaxed_by_dft_lie_higher_by_eV": [0.88, 2.78], "bonded_neighbours_Å": {"Zr111": "N156 2.05, N147 2.05, N138 2.31, N129 2.37, F100 2.24, F94 2.41"}, "bonds_that_tie_it_to_the_surface_Å": {"Zr111": [2.24, 2.41]}, "ligands'_bonds_to_metal_atoms_Å": ["NMe₂: N129–Zr106 2.25, N129–Zr111 2.37", "NMe₂: N138–Zr111 2.31, N138–Zr113 2.27", "NMe₂: N147–Zr111 2.05", "NMe₂: N156–Zr111 2.05"], "rise_from_its_starting_place_Å": -0.34, "bader_charges_e": {"Zr111": 2.45, "N129": -1.25, "N138": -1.25, "N147": -1.22, "N156": -1.22, "sum over the ligands": -1.98}, "gap_eV": {"r²SCAN+rVV10": 1.7, "HSE06-D3(BJ)": 2.56}, "band_edges_from_the_vacuum_eV": {"r²SCAN+rVV10": {"highest_filled": -5.19, "lowest_empty": -3.49}, "HSE06-D3(BJ)": {"highest_filled": -5.79, "lowest_empty": -3.23}}, "dipole_e_Å": 1.01, "positions_Å": "F94 5.00 3.04 16.75; F100 7.73 0.49 16.28; Zr106 7.62 2.04 14.80; Zr111 6.33 1.33 17.81; Zr113 4.26 -0.17 15.13; N129 7.89 2.86 16.88; C130 7.59 4.21 17.37; C131 9.17 2.48 17.54; H132 6.61 4.55 17.04; H133 8.35 4.93 17.07; H134 7.58 4.21 18.46; H135 9.99 3.11 17.16; H136 9.44 1.44 17.38; H137 9.10 2.66 18.62; N138 4.39 0.16 17.37; C139 4.32 -1.19 18.00; C140 3.34 0.95 18.07; H141 3.38 -1.69 17.72; H142 4.32 -1.09 19.09; H143 5.16 -1.82 17.72; H144 3.63 1.09 19.12; H145 2.39 0.41 18.06; H146 3.18 1.92 17.62; N147 6.08 2.49 19.49; C148 5.06 3.52 19.66; C149 7.02 2.57 20.59; H150 4.54 3.39 20.62; H151 4.32 3.49 18.87; H152 5.51 4.52 19.67; H153 6.53 2.41 21.56; H154 7.49 3.57 20.63; H155 7.81 1.83 20.49; N156 7.16 -0.17 18.94; C157 6.61 -0.52 20.24; C158 8.19 -1.14 18.60; H159 5.79 0.13 20.53; H160 7.39 -0.47 21.02; H161 6.24 -1.56 20.24; H162 7.76 -2.14 18.44; H163 8.92 -1.22 19.41; H164 8.73 -0.86 17.70"}, {"state": "HNMe₂", "formula": "C₂H₇N", "bonded_neighbours_Å": {"H1": "N2 1.01"}, "bader_charges_e": {"H1": 0.34, "N2": -1.03}}, {"state": "HF", "formula": "HF", "bonded_neighbours_Å": {"H1": "F2 0.92"}, "bader_charges_e": {"H1": 0.72, "F2": -0.72}}, {"state": "the surface without its Zr atom and 4 F", "formula": "Zr₃₅O₄₈F₄₄", "other_starts_relaxed_by_dft_lie_higher_by_eV": [0.06, 0.09, 0.1, 0.12, 0.15, 1.17, 1.21, 1.3, 1.33, 1.37], "bonded_neighbours_Å": {"F123": "Zr105 1.89", "F126": "Zr111 1.89", "F121": "Zr102 1.89", "Zr105": "F123 1.89, F99 2.23, O92 2.12, O109 2.15, O89 2.19, O86 2.23, O79 2.25", "F124": "Zr106 1.90", "Zr112": "F127 1.88, F117 2.12, F100 2.24, F114 2.41, O85 2.06, O109 2.15, O89 2.16", "Zr106": "F124 1.90, F119 2.19, O88 2.11, O108 2.13, O85 2.16, O91 2.25, O80 2.30"}, "gap_eV": {"r²SCAN+rVV10": 4.55, "HSE06-D3(BJ)": 5.69}, "dipole_e_Å": 0.01, "positions_Å": "Zr105 8.45 9.46 14.56; Zr106 14.61 13.20 14.60; Zr112 11.37 10.92 15.24; F121 5.50 10.90 16.69; F123 8.24 9.57 16.44; F124 14.81 12.93 16.47; F126 4.81 7.33 17.01"}, {"state": "Zr(NMe₂)₄", "formula": "ZrC₈H₂₄N₄", "bonded_neighbours_Å": {"Zr1": "N11 2.06, N20 2.06, N2 2.06, N29 2.06"}, "bader_charges_e": {"Zr1": 2.36, "N2": -1.26, "N11": -1.26, "N20": -1.26, "N29": -1.26}, "homo_lumo_gap_eV": {"r²SCAN+rVV10": 4.14, "HSE06-D3(BJ)": 4.76}, "positions_Å": "Zr1 9.26 9.74 9.61; N2 9.88 7.98 8.73; C3 9.77 7.49 7.38; C4 10.68 7.11 9.57; H5 9.29 6.51 7.34; H6 10.75 7.39 6.89; H7 9.17 8.18 6.77; H8 10.22 6.11 9.66; H9 10.77 7.52 10.58; H10 11.70 6.97 9.18; N11 7.75 9.32 10.95; C12 7.00 10.46 11.42; C13 7.23 8.07 11.45; H14 7.03 10.55 12.51; H15 5.94 10.40 11.12; H16 7.40 11.39 11.00; H17 7.25 8.03 12.55; H18 7.82 7.23 11.07; H19 6.19 7.91 11.14; N20 10.82 10.63 10.61; C21 12.07 10.71 9.88; C22 10.94 11.12 11.96; H23 11.95 10.30 8.86; H24 12.87 10.13 10.37; H25 12.42 11.74 9.78; H26 11.26 12.17 11.98; H27 11.69 10.55 12.54; H28 9.99 11.04 12.48; N29 8.58 11.02 8.15; C30 9.11 12.26 7.64; C31 7.29 10.69 7.57; H32 8.44 13.11 7.85; H33 9.26 12.22 6.55; H34 10.08 12.47 8.10; H35 7.35 10.56 6.48; H36 6.54 11.48 7.76; H37 6.90 9.76 7.99"}, {"state": "ZrF₄", "formula": "ZrF₄", "bonded_neighbours_Å": {"Zr1": "F5 1.90, F3 1.90, F2 1.90, F4 1.90"}, "bader_charges_e": {"Zr1": 2.75, "F5": -0.69}}, {"state": "Ga(NMe₂)₃", "formula": "GaC₆H₁₈N₃", "bonded_neighbours_Å": {"Ga1": "N11 1.81, N20 1.81, N2 1.81"}, "bader_charges_e": {"Ga1": 1.65, "N20": -1.27}}, {"state": "GaF(NMe₂)₂", "formula": "GaC₄H₁₂N₂F", "bonded_neighbours_Å": {"Ga1": "F2 1.76, N3 1.79, N12 1.79"}, "bader_charges_e": {"Ga1": 1.75, "F2": -0.75, "N12": -1.28}}]}, "notes_on_the_results": {"doubts": ["In the surface with 3 NMe₂ on its Zr atom and 3 F fewer, 3 atoms that lay over 6 Å from the site have moved by over 0.9 Å, so its energy includes a wider rearrangement, and may depend on the cell.", "In the surface with 4 NMe₂ on its Zr atom and 4 F fewer, 4 atoms that lay over 6 Å from the site have moved by over 0.9 Å, so its energy includes a wider rearrangement, and may depend on the cell."]}, "run_times": ["r²SCAN+rVV10 relaxation in our DFT code, with the learned potential PET-MAD choosing the steps, 67 runs (127 to 164 atoms): 41 to 736 s each on 16 vCPUs (AMD EPYC, AMD EPYC 9755, Intel Xeon, Intel Xeon 6975P-C).", "r²SCAN+rVV10 single point in our DFT code, with a search for lower electronic states, 67 runs (127 to 164 atoms): 79 to 754 s each on 16 vCPUs (AMD EPYC, AMD EPYC 9755, Intel Xeon).", "search for low forms with the learned potential PET-MAD and D3(BJ), 18 runs (127 to 164 atoms): 1,252 to 5,855 s each on 16 vCPUs (AMD EPYC, Intel Xeon).", "search for low forms with the learned potential PET-MAD and D3(BJ), 2 runs (132 atoms): 2,909 to 4,368 s each on 32 vCPUs (AMD EPYC, Intel Xeon).", "rev-vdW-DF2 single point in our DFT code, with a search for lower electronic states, 5 runs (127 to 164 atoms): 77 to 159 s each on 16 vCPUs (AMD EPYC, AMD EPYC 9755).", "RPBE single point in our DFT code, with a search for lower electronic states, 5 runs (127 to 164 atoms): 59 to 107 s each on 16 vCPUs (AMD EPYC, AMD EPYC 9755).", "HSE06-D3(BJ) single point in our DFT code, with a search for lower electronic states, 5 runs (127 to 164 atoms): 18 to 35 s each on one H100.", "ωB97M-V single point in our DFT code, with a search for lower electronic states, 5 runs (127 to 164 atoms): 46 to 52 s each on one H100.", "search for a molecule's low forms with the learned potential OrbMol-v2, 6 runs (2 to 37 atoms): 13 to 237 s each on 8 vCPUs (AMD EPYC, Intel Xeon).", "r²SCAN+rVV10 relaxation of a molecule in our DFT code, with the learned potential OrbMol-v2 choosing the steps, 6 runs (2 to 37 atoms): 12 to 55 s each on 16 vCPUs (AMD EPYC).", "r²SCAN+rVV10 single point of a molecule in our DFT code, with a search for lower electronic states, 3 runs (2 to 10 atoms): 32 to 44 s each on 8 vCPUs (AMD EPYC).", "rev-vdW-DF2 single point of a molecule in our DFT code, with a search for lower electronic states, 3 runs (2 to 10 atoms): 18 to 26 s each on 8 vCPUs (AMD EPYC).", "RPBE single point of a molecule in our DFT code, with a search for lower electronic states, 3 runs (2 to 10 atoms): 9 to 13 s each on 8 vCPUs (AMD EPYC).", "HSE06-D3(BJ) single point of a molecule in our DFT code, with a search for lower electronic states, 2 runs (2 to 10 atoms): 19 to 29 s each on 8 vCPUs (AMD EPYC).", "ωB97M-V single point of a molecule in our DFT code, with a search for lower electronic states, 2 runs (2 to 10 atoms): 66 to 83 s each on 8 vCPUs (AMD EPYC).", "r²SCAN+rVV10 single point of a molecule in our DFT code, with a search for lower electronic states, 3 runs (20 to 37 atoms): 36 to 82 s each on 16 vCPUs (AMD EPYC).", "rev-vdW-DF2 single point of a molecule in our DFT code, with a search for lower electronic states, 3 runs (20 to 37 atoms): 24 to 35 s each on 16 vCPUs (AMD EPYC).", "RPBE single point of a molecule in our DFT code, with a search for lower electronic states, 3 runs (20 to 37 atoms): 15 to 33 s each on 16 vCPUs (AMD EPYC, Intel Xeon).", "HSE06-D3(BJ) single point of a molecule in our DFT code, with a search for lower electronic states (37 atoms): 80 s on 16 vCPUs (AMD EPYC).", "ωB97M-V single point of a molecule in our DFT code, with a search for lower electronic states (37 atoms): 266 s on 16 vCPUs (AMD EPYC).", "HSE06-D3(BJ) single point of a molecule in our DFT code, with a search for lower electronic states, 3 runs (5 to 28 atoms): 12 to 15 s each on one H200.", "ωB97M-V single point of a molecule in our DFT code, with a search for lower electronic states, 3 runs (5 to 28 atoms): 14 to 29 s each on one H200."]}